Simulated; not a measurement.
{"material": "rutile TiO₂ with 1 Gd for Ti and 1 interstitial H in 8 formula units, in the lowest arrangement found, stress-free", "wanted": "its permittivity, soft modes and gap, as a capacitor's dielectric", "series": ["rutile TiO₂ with 1 M for Ti and 1 interstitial H in 8 formula units, in the lowest arrangement found, stress-free: M changes", "rutile TiO₂ with n times 1 Gd for Ti and 1 interstitial H, in the lowest arrangement found, stress-free: the share changes", "rutile TiO₂ with 1 Gd for Ti in 8 formula units, made neutral, in the lowest arrangement found, stress-free: what makes it neutral changes"], "method": "Plane-wave PAW DFT in VASP 6.6.1 (a patched build, r10), at 0 K and without spin, in a neutral periodic cell, Ti₇GdHO₁₆. It has a cutoff of 600 eV, mostly the GW potentials, a correction for Pulay stress, and 16 k-points, moved a quarter of a step off Γ. The 4f shell of Gd is held in the core. The learned potential PET-MAD relaxed all 5 distinct arrangements of the added and missing atoms. It then searched for distortions from 184 shaken starts, and PBEsol relaxed its lowest 2 minima and went on from the lowest. The arrangements had two searches, of which the second and longer favoured symmetric ones, and replaced the first only if PBEsol put it 3 meV per formula unit lower. Each functional relaxed the atoms and the lattice itself, and went on downhill wherever a vibration at Γ was unstable, alone or with a strain, whose stiffness was taken from the learned potential. So only distortions with this cell's period were tried. Force constants are by central differences: along all 72 directions in PBEsol, and along the soft and polar ones (10 in r²SCAN+rVV10 and 17 in the LDA) in the others, with PBEsol's between the rest. Optical permittivities and Born charges are by perturbation theory, which VASP doesn't have for meta-GGAs. So each permittivity that is labelled r²SCAN+rVV10 has that functional's structure and forces, but PBEsol's optical part and Born charges on that structure. For fields of 1 MV/cm, the atoms are relaxed at fixed strain under the field's forces on their zero-field Born charges, with the symmetry that the field leaves. Gaps are on a finer mesh through Γ. A hybrid's is for the r²SCAN+rVV10 structure, as PBEsol's gap there plus the hybrid's change from it on a coarse mesh. The dielectric-dependent hybrid is PBE0 with its share of exact exchange set to 1 over PBEsol's mean optical permittivity there.", "definitions": "Permittivities are relative and at fixed strain, for one domain with classical ions at 0 K, and have no part from moving walls, hopping defects or carriers. a, b and c are the conventional axes of the ideal rutile structure, as this cell deforms them. Where it shears them, values along a, b and c are along the three perpendicular directions that lie nearest to them. A mean is a third of the trace. A numerical range is for every force constant being 0.1 eV/Å² stiffer or softer, and a permittivity is given as over a value where a direction that carries a dipole is too flat to resolve. The permittivity between two fields is the change in electric displacement over the change in field, each applied to the relaxed cell. An axis's soft mode is the lowest transverse vibration that gives at least a tenth of the ions' permittivity along it, or else the one that gives most. Where several give about a tenth, a slight change in the forces can change which that is. A negative frequency is an imaginary one. A polar distortion is one that allows a polarisation which the ions on their ideal sites wouldn't, and may be only a dopant's off-centring. Shifts are from the nearest ideal sites, less the anions' mean shift. Their polarisation has no part from the electrons, and includes that of the atoms that move around a dopant or vacancy, which isn't ferroelectricity. Space groups hold within 0.012 Å, and coordinations are Hoppe's effective ones. A cell's framework is the bonds of the cations on Ti's sites, up to 1.3 times each one's mean length. The cell counts as its phase while it keeps most of the ideal framework's bonds, gains few others, and keeps roughly its shape, so it may be tilted, distorted, or rebuilt around a dopant.", "known_errors": ["Against measurements, where the first method is judged by marks that were set beforehand. In these checks alone, a cell with any polar distortion counts as having a 1/ε of 0, since none of the measured crystals is ferroelectric.", "1/ε of rutile, anatase, SnO₂ and GeO₂ at room temperature, in r²SCAN+rVV10, PBEsol and the LDA: 7 values are off by a mean 27%, 31% and 21%, or with signs −23%, −31% and −19% (mark 20%). That misses.", "1/ε of rutile, titanates and BaZrO₃ under 50 K, in r²SCAN+rVV10, PBEsol and the LDA: 6 values are off by a mean 32%, 49% and 31%, or with signs −27%, −49% and −2.7% (mark 20%). That misses.", "1/ε between undoped oxides or their axes, in r²SCAN+rVV10, PBEsol and the LDA: 20 changes are off by 23%, 24% and 26% of their mean size (mark 50%); the sign is right in 20, 20 and 20 of 20 (mark 80%). That passes. Scored again afterwards, with each polar cell's own permittivity: 20 changes are off by 24%, 26% and 26% of their mean size; the sign is right in 20, 19 and 20 of 20.", "1/ε with doping or alloying, in rutile, perovskites and MgO, where Al in rutile has only a sign, in r²SCAN+rVV10, PBEsol and the LDA: 7 changes are off by 132%, 122% and 136% of their mean size (mark 50%); the sign is right in 8, 5 and 7 of 10 (mark 80%). That misses. Scored again afterwards, with each polar cell's own permittivity: 7 changes are off by 62%, 72% and 63% of their mean size; the sign is right in 8, 6 and 7 of 10.", "SrTiO₃'s permittivity between ±1 MV/cm at room temperature, from a fit that is probably extrapolated, and which of two directions in rutile a field lowers more, in r²SCAN+rVV10, PBEsol and the LDA: 1 value is off by 39%, 54% and 17%, or with signs 39%, 54% and 17% (mark 30%); the sign is right in 1, 1 and 1 of 1 (mark 100%). That misses.", "Undoped oxides' soft modes at room temperature, in r²SCAN+rVV10, PBEsol and the LDA: 11 values are off by a mean 17%, 27% and 15%, or with signs −14%, −27% and −9% (mark 15%). That misses.", "Undoped oxides' lattice constants at room temperature, in r²SCAN+rVV10, PBEsol and the LDA: 12 values are off by a mean 0.2%, 0.3% and 1.2%, or with signs −0.2%, −0.3% and −1.2% (mark 0.5%). That passes.", "Undoped oxides' optical permittivity, which for the first method is PBEsol's on its structure, in r²SCAN+rVV10, PBEsol and the LDA: 7 values are off by a mean 15%, 16% and 15%, or with signs 15%, 16% and 15% (mark 10%). That misses.", "Undoped oxides' gaps, mostly optical ones, in HSE06, the dielectric-dependent hybrid, r²SCAN+rVV10, PBEsol and the LDA: 18 values are off by a mean 8%, 6%, 29%, 42% and 40%, or with signs −2.6%, 3.0%, −29%, −42% and −40% (mark 10%); 11 changes are off by 38%, 20%, 38%, 48% and 43% of their mean size (mark 50%); the sign is right in 10, 11, 10, 9 and 10 of 11 (mark 80%). That passes.", "Undoped rutile TiO₂ is much too soft here. Its permittivity in r²SCAN+rVV10 is about 270 along a and 440 along c, against a measured 90 and 167 at room temperature, and 115 and 251 at 4 K (Samara and Peercy). So it probably turns polar too readily with strain or dopants. In PBEsol even the stress-free crystal distorts, by its vibration at (½, ½, ¼), which the real one doesn't.", "A ferroelectric cell's permittivity is that of one frozen domain. So a dopant or strain that makes it more polar can lower it here, and yet raise it at room temperature, by bringing the Curie point nearer. No such permittivity has a check against measurements.", "A finer k-mesh moved a soft mode's force constant by up to 0.1 eV/Å² in rutile, anatase and SrTiO₃, which is about 3% of a permittivity of 100, and 30% of one of 1,000. Equivalent axes can differ by as much. Four cases were repeated whole on finer meshes, which moved their gaps by under 1%.", "In the first 63 repeats in Quantum ESPRESSO, with other potentials, PBEsol's 1/ε differed by a median 3%. Soft crystals differed more: KTaO₃'s permittivity was about 330 here and 2,500 there, and BaO's 109 and 75.", "A doped cell is one arrangement, and not an average over them. So the arrangement, and the cell's shape, can decide the sign of a change, and of a trend with the share.", "The learned potential slightly favours polar forms. Of the first 135 cells that were searched again from another seed, two ended lower, by 1 and 4 meV per formula unit. "], "doubts": ["Some of these results are doubtful; see the notes after them."], "static_permittivity_along_a_b_c": {"r²SCAN+rVV10": [59.8, 53.7, 66.9], "PBEsol": [60.7, 51.6, 70.4], "LDA": [57.4, 50.9, 69.3]}, "mean_static_permittivity": {"r²SCAN+rVV10": 60.2, "PBEsol": 60.9, "LDA": 59.2}, "principal_static_permittivities": {"r²SCAN+rVV10": [27.7, 63.9, 88.9], "PBEsol": [26.1, 66.8, 89.8], "LDA": [32.4, 64.3, 80.8]}, "optical_permittivity_along_a_b_c": {"PBEsol on the r²SCAN+rVV10 structure": [6.18, 6.18, 6.99], "PBEsol": [6.07, 6.06, 6.9], "LDA": [6.37, 6.38, 7.15]}, "along c (the most polarisable axis in PBEsol)": {"static_permittivity's_numerical_range": {"r²SCAN+rVV10": [65.0, 69.0], "PBEsol": [68.0, 73.1], "LDA": [67.4, 71.4]}, "permittivity_between_fields_of_±1_MV_per_cm": {"r²SCAN+rVV10": 66.6, "PBEsol": 69.9, "LDA": 69.3}, "polarisation_gained_in_each_field_uC_per_cm2": {"r²SCAN+rVV10": [5.66, 5.95], "PBEsol": [5.94, 6.27], "LDA": [5.92, 6.17]}, "energy_stored_in_each_field_J_per_cm3": {"r²SCAN+rVV10": [2.78, 3.0], "PBEsol": [2.91, 3.15], "LDA": [2.93, 3.1]}}, "soft_mode_along_a_b_c_per_cm": {"r²SCAN+rVV10": [189, 189, 112], "PBEsol": [185, 185, 108], "LDA": [197, 197, 111]}, "its_share_of_the_ions'_permittivity": {"r²SCAN+rVV10": [0.28, 0.29, 0.3], "PBEsol": [0.22, 0.23, 0.33], "LDA": [0.19, 0.15, 0.3]}, "the_cell's_lowest_and_highest_optical_vibration_per_cm": {"PBEsol": [45, 3310]}, "gap_eV": {"r²SCAN+rVV10": 2.65, "PBEsol": 2.32, "LDA": 2.23, "HSE06": 3.84, "dielectric-dependent hybrid": 3.69}, "dielectric-dependent_hybrid's_share_of_exact_exchange": 0.155, "space_group": {"r²SCAN+rVV10": "P1, whose arrangement is itself polar", "PBEsol": "P1, whose arrangement is itself polar", "LDA": "P1, whose arrangement is itself polar"}, "a_b_c_A": {"r²SCAN+rVV10": [4.765, 4.65, 3.034], "PBEsol": [4.79, 4.668, 3.021], "LDA": [4.716, 4.572, 3.003]}, "angles_deg": {"r²SCAN+rVV10": [89.7, 89.8, 86.5], "PBEsol": [89.6, 89.8, 85.9], "LDA": [89.7, 89.9, 87.1]}, "volume_per_formula_unit_A3": {"r²SCAN+rVV10": 33.55, "PBEsol": 33.69, "LDA": 32.33}, "mean_polar_shift_of_Ti_along_a_b_c_A": {"r²SCAN+rVV10": [0.059, 0.083, 0.012], "PBEsol": [0.062, 0.088, 0.013], "LDA": [0.051, 0.073, 0.012]}, "polarisation_of_the_ions'_shifts_by_formal_charges_uC_per_cm2": {"r²SCAN+rVV10": 18.4, "PBEsol": 19.3, "LDA": 17.2}, "what_explains_them_in_r²SCAN+rVV10": {"by_element": {"Ti": {"mean_bond_A": 1.933, "shortest_bond_A": 1.831, "coordination": 5.3, "largest_shift_A": 0.31, "mean_PBEsol_born_charge_along_a_b_c_e": [5.63, 5.56, 6.63]}, "Gd": {"mean_bond_A": 2.237, "shortest_bond_A": 2.193, "coordination": 5.9, "largest_shift_A": 0.22, "mean_PBEsol_born_charge_along_a_b_c_e": [4.29, 4.3, 5.03]}, "O": {"largest_shift_A": 0.4, "mean_PBEsol_born_charge_along_a_b_c_e": [-2.76, -2.76, -3.23]}, "H": {"mean_bond_A": 0.978, "shortest_bond_A": 0.978, "coordination": 1.0, "largest_shift_A": 0.23, "mean_PBEsol_born_charge_along_a_b_c_e": [0.44, 0.88, 0.34]}}, "framework's_bonds": {"ideal": 48, "lost": 1, "new": 0}, "valence_edge": {"over_the_mean_potential_at_the_oxygen_cores_eV": 122.53, "elements'_shares": {"O": 0.98}}, "conduction_edge": {"over_the_mean_potential_at_the_oxygen_cores_eV": 125.18, "elements'_shares": {"Ti": 0.95, "O": 0.05}}}, "changes": {"from": "rutile TiO₂, stress-free", "1000 over the mean static permittivity": {"r²SCAN+rVV10": 13.5, "PBEsol": 14.3, "LDA": 12.8, "methods_agree_on_the_sign": "yes"}, "the permittivity between fields of ±1 MV/cm along the most polarisable axis": {"r²SCAN+rVV10": -237.4, "PBEsol": -345.1, "LDA": -202.7, "methods_agree_on_the_sign": "yes"}, "the gap, in eV": {"r²SCAN+rVV10": 0.44, "PBEsol": 0.45, "LDA": 0.39, "HSE06": 0.44, "dielectric-dependent hybrid": 0.69, "methods_agree_on_the_sign": "yes"}}, "r²SCAN+rVV10_structure": {"cell_A": [[4.908, 4.793, 0.02], [4.618, -4.504, -0.008], [-4.771, -0.163, -6.074]], "fractional_positions": {"Ti": "0.4038 0.8835 0.7646; 0.1333 0.6318 0.2529; 0.8678 0.3555 0.7282; 0.6309 0.1138 0.2505; 0.0298 0.9966 0.9889; 0.7887 0.7384 0.4972; 0.4625 0.4944 0.0115", "Gd": "0.2552 0.2810 0.5005", "O": "0.3922 0.1866 0.7834; 0.3795 0.6114 0.8070; 0.0550 0.7443 0.4963; 0.4236 0.7243 0.5041; 0.0750 0.3109 0.1918; 0.1164 0.9047 0.2166; 0.1887 0.4890 0.0013; 0.8657 0.0611 0.7385; 0.8840 0.6745 0.7440; 0.5757 0.2544 0.5003; 0.9303 0.2360 0.4986; 0.6358 0.4299 0.2597; 0.3099 0.0189 0.0128; 0.6911 0.9842 0.0067; 0.6192 0.8199 0.2624; 0.7925 0.5285 0.9930", "H": "0.7653 0.6763 0.9892"}}, "notes_on_the_results": {"doubts": ["In r²SCAN+rVV10, PBEsol and the LDA the cell is polar, so its permittivity may be a frozen ferroelectric's, and far from that at room temperature."]}, "run_times": ["a search with the learned potential PET-MAD, 2 runs (25 atoms): 184 to 212 s each on 16 vCPUs (AMD EPYC).", "a search with the learned potential PET-MAD, 2 runs (25 atoms): 212 to 227 s each on 32 vCPUs (AMD EPYC).", "PBEsol relaxation in VASP, 6 runs (25 atoms): 264 to 682 s each on 16 vCPUs (AMD EPYC).", "PBEsol forces on displaced atoms in VASP, 18 runs (25 atoms): 723 to 1,753 s each on 16 vCPUs (AMD EPYC, Intel Xeon).", "r²SCAN+rVV10 relaxation in VASP, 3 runs (25 atoms): 714 to 1,345 s each on 16 vCPUs (AMD EPYC, Intel Xeon).", "PBEsol permittivity and Born charges by perturbation theory in VASP, 3 runs (25 atoms): 543 to 1,105 s each on 16 vCPUs (AMD EPYC).", "r²SCAN+rVV10 forces on displaced atoms in VASP, 13 runs (25 atoms): 653 to 1,336 s each on 16 vCPUs (AMD EPYC, Intel Xeon).", "r²SCAN+rVV10 relaxation under constant forces in VASP, 2 runs (25 atoms): 1,215 to 1,322 s each on 16 vCPUs (AMD EPYC).", "r²SCAN+rVV10 levels on a fine mesh in VASP (25 atoms): 502 s on 16 vCPUs (Intel Xeon).", "PBEsol relaxation under constant forces in VASP, 2 runs (25 atoms): 324 to 421 s each on 16 vCPUs (AMD EPYC).", "PBEsol levels on a fine mesh in VASP, 3 runs (25 atoms): 165 to 329 s each on 16 vCPUs (AMD EPYC, Intel Xeon).", "LDA relaxation in VASP, 2 runs (25 atoms): 469 to 725 s each on 16 vCPUs (AMD EPYC).", "LDA forces on displaced atoms in VASP, 10 runs (25 atoms): 80 to 1,001 s each on 16 vCPUs (AMD EPYC, Intel Xeon).", "LDA permittivity and Born charges by perturbation theory in VASP (25 atoms): 1,107 s on 16 vCPUs (AMD EPYC).", "LDA relaxation under constant forces in VASP, 2 runs (25 atoms): 231 to 293 s each on 16 vCPUs (AMD EPYC, Intel Xeon).", "LDA levels on a fine mesh in VASP (25 atoms): 199 s on 16 vCPUs (Intel Xeon).", "HSE06 single point in VASP, 2 runs (25 atoms): 751 to 794 s each on 32 vCPUs (AMD EPYC).", "dielectric-dependent hybrid single point in VASP (25 atoms): 605 s on 32 vCPUs (AMD EPYC)."]}